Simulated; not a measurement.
{"step": "CNC(CH3)(O)NC* → CNC(CH3)NC* + O*", "face": "Rh(111)", "about": "Part of a network of reactions for the thermal atomic layer deposition of Rh on itself. The slab was cut from the crystal at rev-vdW-DF2's lattice (a = 3.811 Å), and is 6.6 Å thick, with its lowest 50% of atoms held. In rev-vdW-DF2's tests of this slab with Cl, CO and an adatom, a finer k-mesh than the energies' moved an energy of adsorption by up to 0.01 eV (0.6%), a wider cell (where the site was the same) by 0.04 eV (2.1%), and more held layers by 0.06 eV (3.0%), where the percentages are of those energies' mean size. The clean slab has no moment in rev-vdW-DF2, but r²SCAN+rVV10 has a magnetic state that is 3 meV an atom lower, which isn't used.", "method": "Plane-wave PAW DFT in our DFT code. rev-vdW-DF2 made the structures and vibrations, from starts that learned potentials proposed, and r²SCAN+rVV10, optB88-vdW and RPBE are single points on those structures. optB88-vdW is close kin to rev-vdW-DF2, so their agreement shows little, and RPBE has no dispersion, so it binds large fragments too weakly. A star marks what is adsorbed. Each fragment is alone in its cell on a clean face, where a film that grows is crowded and rough. Energies are electronic, with no zero-point energy unless they say so. The slab is Rh64, with its lowest 32 atoms held, in a cell of 1.01 nm² by 25 Å, with a dipole correction. Its k-mesh is 2×2 shifted for structures and 3×3 shifted for energies, which are extrapolated from a Gaussian smearing of 0.2 eV. Each energy had a search for lower electronic states. rev-vdW-DF2's also tested for a magnet, and the other methods have spin only where it found one. Wavenumbers are with the slab held still, so by the reduced mass the stretch of a bond to one of its atoms is too low, by up to about half where that atom is much the lighter. Reactants and products are each at their lowest found, and apart, from runs that aren't among those timed here. Atoms count as bonded within 1.22 times the sum of their covalent radii plus 0.1 Å, and hollows of different stacking aren't told apart.", "search": "The learned potential PET-MAD began 18 scans and 40 guesses with the bonds half made, and refined the lowest, which it also tried at 24 other places. Another learned potential climbed from 32 copies of the lowest tops. DFT tried 4 of the lowest paths, and a lower one may exist. Moves between sites and conformers are taken to be faster than the step. One calculator jumped between all these structures, which is the likely cause of any warning on its trajectory's energy.", "known_errors": ["Against 15 barriers of small molecules on Ru, Rh, Ir and NiAl, derived from measurements (three are those of functionals that match molecular beams, one of them RPBE), the mean absolute error was 0.41 eV (46% of the mean size) in rev-vdW-DF2, 0.50 (55%) in r²SCAN+rVV10, 0.35 (39%) in optB88-vdW and 0.16 (18%) in RPBE. On average rev-vdW-DF2 put the 7 from the gas 0.56 eV (77%) too low, the 5 splittings on the surface 0.29 eV (31%) too low and the 3 recombinations 0.28 eV (22%) too high. In rev-vdW-DF2, 29 differences between them of over 0.2 eV (0.87 on average) were 58% off, and 86% had the right sign. So rev-vdW-DF2 missed our pass mark (0.2 eV and 25%, with differences under 50% off and 85% right in sign). RPBE met it. Trends between faces are barely tested. No measured case had a halogen, a precursor or a large ligand, or was on Mo or a silicide.", "A random 162 steps were searched again on PET-MAD alone, about three times as hard and from another seed. In rev-vdW-DF2 its top was over 0.1 eV lower (about 14% of a typical barrier) in 24, and that much higher in 11. Only 10 of the lower ones were converged saddles that lead to the products, and those were at most 0.5 eV lower.", "As a test of the program alone, VASP made r²SCAN+rVV10 single points on the same structures for 1099 steps of smaller fragments without spin. Its barriers differed from our DFT code's by a mean 0.004 eV (0.6% of their mean size), and by at most 0.03."], "outcome": "The top is a saddle that was converged on DFT's forces, with a negative curvature along its mode. DFT relaxations from its two sides gave the structures before and after it. Those could stop at 0.05 eV/Å, so either may be a shelf and no true minimum.", "top_above_the_reactants_eV": {"rev-vdW-DF2": 0.17, "r²SCAN+rVV10": 0.14, "optB88-vdW": 0.2, "RPBE": 0.33, "range": "0.19 eV, 90% of their mean size (0.06 eV without RPBE)"}, "reaction_energy_eV": {"rev-vdW-DF2": -1.44, "r²SCAN+rVV10": -1.49, "optB88-vdW": -1.39, "RPBE": -1.54, "range": "0.15 eV, 10% of their mean size (0.10 eV without RPBE)", "signs": "agree"}, "rates": {"about": "By transition-state theory, at kT/h over the highest in free energy of the top and the two sides, with no tunnelling, diffusion or count of equivalent paths. Where two fragments meet, a constant is per site, and is to be multiplied by both coverages. The adsorbate's atoms vibrate harmonically on a rigid slab, with imaginary modes and those under 50 cm⁻¹ raised to that, which understates the entropy of what is loosely bound.", "°C": [200, 300, 400], "forward": {"rev-vdW-DF2_zero_point_change_to_the_top_eV": -0.02, "rev-vdW-DF2_prefactor_over_the_top_at_300_°C_per_s": "8.4e+12", "log10_rate_constant_per_s": {"rev-vdW-DF2": [11.3, 11.6, 11.8], "r²SCAN+rVV10": [11.6, 11.9, 12.1], "optB88-vdW": [11.0, 11.3, 11.6], "RPBE": [9.6, 10.2, 10.7], "range": [2.0, 1.7, 1.4], "range_without_RPBE": [0.6, 0.6, 0.5]}}, "backward": {"rev-vdW-DF2_zero_point_change_to_the_top_eV": -0.04, "rev-vdW-DF2_prefactor_over_the_top_at_300_°C_per_s": "2.8e+12", "log10_rate_constant_per_s": {"rev-vdW-DF2": [-4.3, -1.3, 0.8], "r²SCAN+rVV10": [-4.5, -1.5, 0.6], "optB88-vdW": [-4.2, -1.2, 0.8], "RPBE": [-7.0, -3.6, -1.2], "range": [2.8, 2.4, 2.0], "range_without_RPBE": [0.3, 0.3, 0.2]}}}, "in_rev-vdW-DF2": {"apart": {"CNC(CH3)(O)NC*": "C to 3 Rh (×2); O to 1 Rh", "CNC(CH3)NC*": "C to 3 Rh (×2)", "O*": "O to 3 Rh"}, "along_the_path": {"before": {"eV_against_the_top_on_the_structures_mesh": -0.01, "parting_C3–O8_Å": 1.52, "bonded": "C to 3 Rh (×2); O to 2 Rh"}, "top": {"eV_against_the_top_on_the_structures_mesh": 0.0, "parting_C3–O8_Å": 1.64, "bonded": "C to 3 Rh (×2); O to 3 Rh"}, "after": {"eV_against_the_top_on_the_structures_mesh": -1.26, "parting_C3–O8_Å": 3.22, "bonded": "C to 3 Rh (×2); O to 3 Rh"}}, "at_the_top": {"bonds_to_the_slab_Å": {"C1–Rh(s)": [1.96, 2.11, 2.23], "O8–Rh(s)": [2.1, 2.1, 2.36], "C10–Rh(s)": [1.96, 2.11, 2.23]}, "own_bonds_Å": {"C1–N2": 1.26, "N2–C3": 1.43, "C3–C4": 1.5, "C3–O8": 1.64, "C3–N9": 1.43, "N9–C10": 1.26}, "bader_charge_e": -1.07, "bader_charges_e": {"C1": 0.45, "N2": -1.13, "C3": 0.93, "C4": 0.06, "O8": -0.8, "N9": -1.13, "C10": 0.45}, "work_function_eV": {"clean": 5.43, "with_it": 5.29}, "d_band_centre_of_the_bonded_atoms_when_clean_eV": -1.77, "largest_move_of_a_slab_atom_Å": 0.13, "wavenumbers_cm-1": "276i 118 150 168 185 201 202 241 259 320 356 398 464 496 525 561 642 785 858 1021 1081 1221 1364 1424 1425 1509 1583 2969 3043 3062", "structure_Å": "C1 0.00 0.00 1.46; N2 -0.52 0.04 2.61; C3 -1.77 -0.62 2.81; C4 -2.49 -0.20 4.06; H5 -3.49 -0.66 4.08; H6 -2.58 0.89 4.08; H7 -1.92 -0.53 4.93; O8 -2.69 -0.08 1.57; N9 -1.72 -2.03 2.61; C10 -1.42 -2.46 1.46; Rh(s) -0.11 -1.57 0.06; Rh(s) -1.54 0.83 0.06; Rh(s) 1.21 0.77 0.13; Rh(s) -2.90 -1.54 0.07; Rh(s) -4.24 0.81 0.03; Rh(s) -1.48 -3.90 0.13"}}, "run_times": ["a search for a fragment's poses with the learned potential PET-MAD (74 atoms): 503 s on 16 vCPUs (AMD EPYC).", "a search for a step's saddles with the learned potential PET-MAD (74 atoms): 456 s on 16 vCPUs (Intel Xeon).", "rev-vdW-DF2 search for a saddle and its ends in our DFT code, with the learned potential PET-MAD choosing the steps, 2 runs (74 atoms): 407 to 1,025 s each on 16 vCPUs (AMD EPYC, Intel Xeon).", "rev-vdW-DF2 relaxation of a slab in our DFT code (64 atoms): 27 s on 16 vCPUs (AMD EPYC).", "rev-vdW-DF2 single point on a slab in our DFT code, with a search for lower electronic states, 3 runs (64 to 74 atoms): 18 to 700 s each on 16 vCPUs (AMD EPYC, Intel Xeon).", "r²SCAN+rVV10 single point on a slab in our DFT code, with a search for lower electronic states, 2 runs (64 to 74 atoms): 101 to 189 s each on 16 vCPUs (AMD EPYC).", "optB88-vdW single point on a slab in our DFT code, with a search for lower electronic states, 2 runs (64 to 74 atoms): 40 to 55 s each on 16 vCPUs (AMD EPYC).", "RPBE single point on a slab in our DFT code, with a search for lower electronic states, 2 runs (64 to 74 atoms): 29 to 64 s each on 16 vCPUs (AMD EPYC).", "searches for saddles and their ends with a learned potential, and not DFT (74 atoms): 14 s on one shared H100.", "rev-vdW-DF2 force constants of an adsorbate by finite differences in our DFT code, 2 runs (74 atoms): 425 to 561 s each on 16 vCPUs (AMD EPYC, Intel Xeon)."]}